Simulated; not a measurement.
{"formula": "Mg6GaSn", "space_group": "Amm2", "property": "plasma frequency and Fermi velocity", "method": {"name": "r²SCAN", "program": "The DFT code and BoltzTraP2 26.3.1", "known_error": "In our tests on 28 metals, its plasma frequencies missed the measured ones by 13% in the median and were mostly too high, most of all in the magnets Fe and FeSn, at 1.7 and 2.6 times the measured."}, "notes": ["BoltzTraP2 interpolated the bands from 3478 irreducible k-points. The sums over the Fermi surface are at 300 K, without spin–orbit coupling. The plasma frequency is Drude's, unscreened. All electrons are taken to have one mean free path λ, which isn't calculated. Correlations that make electrons heavier are left out."], "caution": "The crystal's structure or ground state is in some doubt; see the notes after the results.", "values": {"plasma_frequency_eV": 6.24, "rms_fermi_velocity_1e5_m_per_s": 9.7, "resistivity_times_mean_free_path_1e-16_ohm_m2": 13.1, "lowest_plasma_frequency_eV": 5.62, "highest_plasma_frequency_eV": 6.85, "resistivity_times_mean_free_path_along_best_axis_1e-16_ohm_m2": 11.2, "resistivity_times_mean_free_path_along_worst_axis_1e-16_ohm_m2": 15.4}, "structure": {"cell": {"a": 5.043, "b": 6.408, "c": 10.704}, "sites": [["Mg", "2a", 0, 0, 0], ["Mg", "2a", 0, 0, 0.4985], ["Mg", "4d", 0, 0.2416, 0.2467], ["Mg", "4e", 0.5, 0.2503, 0.9178], ["Ga", "2b", 0.5, 0, 0.1658], ["Sn", "2b", 0.5, 0, 0.6685]], "relaxed_in": "r²SCAN", "starting_structure": "a calculated one from the Alexandria database"}, "ground_state": {"method": "r²SCAN", "program": "dft", "energy_above_hull_meV_per_atom": 111, "magnetic_order": "none"}, "notes_on_the_results": {"notes": ["The plasma frequency is 6.85 eV along a, 6.21 along c and 5.62 along b, with a root mean square of 6.24. On their own k-mesh, these sums have 0.34 states per eV and atom at the Fermi level.", "The resistivity times λ is 11.2 × 10⁻¹⁶ Ω m² along a, 13.2 along c and 15.4 along b, with a harmonic mean of 13.1.", "The remaining notes are on the crystal's structure and ground state.", "Another structure of this formula, one from Alexandria in space group P4/mmm, lies 63 meV per atom below the crystal."]}, "run_times": {"this_property": ["r²SCAN single point with band energies (8 atoms, 240 k-points, bands at 80 k-points): 40 s on 4 vCPUs (Intel Xeon).", "r²SCAN single point with band energies, 9 runs (8 atoms, 240 k-points): from 8 s (bands at 195 k-points) to 58 s (bands at 1,739 k-points) on 16 vCPUs, summing to 3.4 min.", "BoltzTraP2, band interpolation and Boltzmann transport, 4 runs (8 atoms): from 10 s (6 bands, 80 irreducible k-points) to 19 s (7 bands, 1,302 irreducible k-points) on 4 vCPUs (AMD EPYC), summing to 55 s.", "BoltzTraP2, band interpolation and Boltzmann transport (8 atoms, 7 bands, 3,478 irreducible k-points): 50 s on 32 vCPUs (AMD EPYC).", "Together these used 87 vCPU-minutes."]}}